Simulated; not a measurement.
{"formula": "MnFeRu2", "space_group": "Imm2", "property": "plasma frequency and Fermi velocity", "method": {"name": "r²SCAN", "program": "The DFT code and BoltzTraP2 26.3.1", "known_error": "In our tests on 28 metals, its plasma frequencies missed the measured ones by 13% in the median and were mostly too high, most of all in the magnets Fe and FeSn, at 1.7 and 2.6 times the measured."}, "notes": ["BoltzTraP2 interpolated the bands from 322 irreducible k-points. The sums over the Fermi surface are at 300 K, without spin–orbit coupling. The plasma frequency is Drude's, unscreened. All electrons are taken to have one mean free path λ, which isn't calculated. Correlations that make electrons heavier are left out.", "These are the figures of the magnetic order that is given, and can change much with that order.", "The remaining notes are on the crystal's structure and ground state.", "r²SCAN puts the magnetic metals Cr, Fe and Co too low in energy beside many of their compounds, so one that has been made can seem unstable, most of all where that element is among its competing phases.", "r²SCAN can give a metal moments that are too large, or that the real one lacks, and can choose the wrong order."], "caution": "The crystal's structure or ground state is in some doubt; see the notes after the results.", "structure": {"cell": {"a": 3.54, "b": 3.803, "c": 7.821}, "sites": [["Mn", "2a", 0, 0, 0], ["Fe", "2b", 0, 0.5, 0.2445], ["Ru", "2a", 0, 0, 0.5083], ["Ru", "2b", 0, 0.5, 0.7457]], "relaxed_in": "r²SCAN", "starting_structure": "a calculated one from the Alexandria database"}, "values": {"plasma_frequency_eV": 4.0, "rms_fermi_velocity_1e5_m_per_s": 3.12, "resistivity_times_mean_free_path_1e-16_ohm_m2": 10.7, "lowest_plasma_frequency_eV": 2.83, "highest_plasma_frequency_eV": 4.96, "resistivity_times_mean_free_path_along_best_axis_1e-16_ohm_m2": 7.38, "resistivity_times_mean_free_path_along_worst_axis_1e-16_ohm_m2": 18.4}, "ground_state": {"method": "r²SCAN", "program": "dft", "energy_above_hull_meV_per_atom": 89, "magnetic_order": "antiferromagnetic"}, "notes_on_the_results": {"notes": ["The plasma frequency is 4.96 eV along b, 3.91 along a and 2.83 along c, with a root mean square of 4.00. On their own k-mesh, these sums have 0.83 states per eV and atom at the Fermi level.", "The resistivity times λ is 7.38 × 10⁻¹⁶ Ω m² along b, 10.9 along a and 18.4 along c, with a harmonic mean of 10.7.", "The remaining notes are on the crystal's structure and ground state.", "The crystal's relaxation began in space group I-4m2 with 4 atoms in the primitive cell, and didn't keep that symmetry.", "Another structure of this formula, one built by analogy in space group Fm-3m, lies 49 meV per atom below the crystal."]}, "run_times": {"this_property": ["r²SCAN single point with band energies, 3 runs (8 atoms, 880 k-points, spin-polarised): from 34 s (bands at 126 k-points) to 45 s (bands at 320 k-points) on 16 vCPUs (Intel Xeon), summing to 2.0 min.", "BoltzTraP2, band interpolation and Boltzmann transport, 2 runs (8 atoms): 5 s (16 bands, 126 irreducible k-points) and 6 s (18 bands, 322 irreducible k-points) on 4 vCPUs (AMD EPYC).", "Together these used 34 vCPU-minutes."]}}